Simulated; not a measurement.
{"formula": "CaThP2", "space_group": "R-3m", "property": "effective masses", "method": {"name": "r²SCAN+rVV10 without spin–orbit coupling or phonons, as the bare bands' conductivity masses, averaged over each edge's carriers at 300 K", "program": "The DFT code and BoltzTraP2 26.3.1", "known_error": "We have no test on the bands of thorium, whose masses depend strongly on the functional."}, "notes": ["A carrier's mass is the harmonic mean over directions.", "The distance to the next band is the least at one k-point, among the states within 0.1 eV of the edge.", "Spin–orbit coupling splits a degenerate valence top, and can make the holes' density-of-states mass lighter.", "In reality an actinide's 5f bands are much changed by spin–orbit coupling and by correlation, which are left out, so the figures for any edge that is made of them are only a rough guide.", "Coordinates of k are in the reciprocal axes of the conventional cell."], "caution": "The crystal's structure or ground state is in some doubt; see the notes after the results.", "values": {"electron_mass_mₑ": 0.29, "electron_masses_by_direction_mₑ": {"in the ab plane": 0.29, "along c": 0.3}, "electron_density_of_states_mass_mₑ": 0.82, "effective_density_of_conduction_states_at_300_K_per_cm3": 1.9e+19, "conduction_bottom_at": "zone-boundary point k = (0, 0.5, 1)", "distance_to_the_next_conduction_band_eV": 1.97, "hole_mass_mₑ": 0.69, "hole_masses_by_direction_mₑ": {"in the ab plane": 0.63, "along c": 0.84}, "hole_density_of_states_mass_mₑ": 1.0, "effective_density_of_valence_states_at_300_K_per_cm3": 2.7e+19, "valence_top_at": "Γ", "distance_to_the_next_valence_band_eV": 0.0}, "structure": {"cell": {"a": 4.186, "c": 20.13}, "sites": [["Ca", "3a", 0, 0, 0], ["Th", "3b", 0, 0, 0.5], ["P", "6c", 0, 0, 0.2465]], "relaxed_in": "r²SCAN+rVV10", "starting_structure": "a calculated one from the Alexandria database"}, "ground_state": {"method": "r²SCAN+rVV10", "program": "dft", "energy_above_hull_meV_per_atom": 0, "magnetic_order": "none"}, "notes_on_the_results": {"notes": ["Two bands meet at the valence top, to within 5 meV.", "The remaining notes are on the crystal's structure and ground state.", "At its size, the gap in r²SCAN+rVV10 is typically 20 to 40% too narrow, by our tests, and can be under half the real one."]}, "run_times": {"this_property": ["r²SCAN+rVV10 single point with band energies, 6 runs (4 atoms, 256 k-points): from 7 s (bands at 58 k-points) to 14 s (bands at 320 k-points) on 4 vCPUs (Intel Xeon), summing to 63 s.", "BoltzTraP2, band interpolation and Boltzmann transport (4 atoms, 4 bands, 787 irreducible k-points): 35 s on 4 vCPUs (Intel Xeon).", "Together these used 6.5 vCPU-minutes."]}}